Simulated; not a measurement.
{"formula": "Mg", "space_group": "P6_3/mmc", "property": "the elastic constants, and the bulk, shear and Young's moduli", "method": {"name": "small strains, starting from the crystal as relaxed in r²SCAN", "program": "our DFT code", "run_in": "r²SCAN", "as_run": ["Our DFT code strained the relaxed crystal, in r²SCAN."], "in_general": "The cell is strained slightly along each independent direction, its atoms are relaxed, and the elastic constants are read from the stresses, in the ground state's own method and magnetic order. The moduli are Hill's means for a dense polycrystal at 0 K. They say how a perfect crystal gives at first, and nothing of when it yields or breaks. Our DFT code, VASP or ABINIT gives the forces and stresses, and our own scripts fit the constants to them. Outside our DFT code they also relax the atoms, and they correct VASP's stress for its cutoff."}, "notes": ["Our DFT code strained the relaxed crystal, in r²SCAN."], "values": {"bulk_modulus_in_GPa": 40, "shear_modulus_in_GPa": 22, "Young's_modulus_in_GPa": 56}, "structure": {"cell": {"a": 3.18, "c": 5.156}, "sites": [["Mg", "2c", "1/3", "2/3", 0.25]], "relaxed_in": "r²SCAN", "starting_structure": "a measured one from the Crystallography Open Database"}, "notes_on_the_results": {"notes": ["Elastic constants in GPa (atoms relaxed under strains of about 2%, x along a and y in the plane of a and b): C₁₁ = 69.1, C₁₂ = 29.7, C₁₃ = 21.3, C₃₃ = 75.6, C₄₄ = 22.7.", "A polycrystal, by Hill's mean: bulk modulus 39.8 GPa, shear modulus 22.3 GPa, Young's modulus 56.3 GPa, Poisson's ratio 0.26."]}, "run_times": {"this_calculation": ["Our DFT code, r²SCAN relaxation in a fixed cell for the elastic constants, 4 runs (2 atoms, 10,816 k-points): from 3 s (1 step) to 35 s (3 steps) on 16 vCPUs (AMD EPYC), summing to 62 s."]}}